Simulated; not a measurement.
{"formula": "Fr2AmB2O7", "space_group": "C2/c", "property": "orbital make-up of the electronic states", "method": {"name": "r²SCAN, with Löwdin's projections of the states", "program": "our DFT code", "known_error": "In our tests on 61 crystals, our DFT code and VASP agreed within 0.05 eV on a centre and 1 point on a share nine times in ten, but another choice of orbitals often changes a share by 10 to 60% of itself, and typically moves a centre by 0.1 eV, or by 0.3 for an early metal's d and 0.7 for a metal's p."}, "notes": ["Our DFT code projects the states on free atoms' orbitals, made orthogonal by Löwdin's method, and our own script averages over energy, so counts and shares are approximate.", "A shell's centre is the mean energy of the middle 80% of its filled states, over all its element's atoms, and its marks are the means around their 10% and 90% points. Its count includes its share of the bonds, so a formally empty shell has one too.", "What a shell has below the lowest energy that is counted, as in the 2s bands of N, O and F, is left out, so its count can be short.", "Energies are from the valence-band top, and states are counted down to −12 eV. A shell may have gaps between its marks, so its centre is a mean and needn't be a level. Weight in a distant band can pull a mark far out, and the centre too.", "In reality the 5f states of Am are much changed by spin–orbit coupling and by correlation, which are left out, so their figures are only a rough guide.", "The shares of the highest filled and the lowest empty state are means over any states that are degenerate with them. Those within 0.3 eV can differ, since a flatter band nearby can outweigh that state.", "The rest of the states lies in shells that aren't named, such as most elements' outer s, or in no orbital, as between the atoms. Most metals' empty p shells aren't projected on, so their neighbours' counts and shares take in part of that weight.", "The d shell of Am is wide enough to take in part of the neighbours' states, so its weight in the filled states can be too high.", "The remaining notes are on the crystal's structure and ground state.", "Nearly all the compounds of Am and Fr from which the hull is built are copies of like elements' compounds, so a missing competing phase is likelier than usual.", "A partly filled 5f shell has several states in r²SCAN, and a calculation can end in one that is up to 0.1 eV per atom above the lowest, with another gap and another ranking of the magnetic orders. In our tests against measurement, r²SCAN bound trivalent americium too weakly, by about 0.8 eV for each Am atom, and tetravalent by 0.4. So it can make americium divalent where it really isn't.", "The ground state's moments on americium are the spins alone, without the orbital moments that spin–orbit coupling brings. In trivalent americium, the usual kind, the orbital moment cancels the spin, so americium may really have no moment.", "r²SCAN puts the filled 5f levels of americium too high and the empty ones too low, so the real gap may be much wider than r²SCAN's, as it was by 1.5 to 2 eV in our tests of three dioxides.", "r²SCAN can choose the wrong magnetic order, or give one to a crystal that really has none."], "caution": "The crystal's structure or ground state is in some doubt; see the notes after the results.", "values": {"filled_shells": {"Am 6d": {"electrons_per_atom": 1.6, "centre_eV": -4.2, "lower_mark_eV": -6.1, "upper_mark_eV": -1.8}, "Am 5f": {"electrons_per_atom": 5.8, "centre_eV": -2.01, "lower_mark_eV": -4.0, "upper_mark_eV": -0.6}, "B 2p": {"electrons_per_atom": 1.1, "centre_eV": -4.5, "lower_mark_eV": -7.5, "upper_mark_eV": -2.5}, "O 2p": {"electrons_per_atom": 4.7, "centre_eV": -2.92, "lower_mark_eV": -5.9, "upper_mark_eV": -0.8}}, "shares_within_0.3_eV_of_the_valence_band_top_percent": {"O 2p": 71, "Am 5f": 25, "Am 6d": 1, "the rest": 4}, "shares_within_0.3_eV_of_the_conduction_band_bottom_percent": {"Am 5f": 68, "O 2p": 29, "the rest": 3}, "shares_of_the_highest_filled_state_percent": {"O 2p": 76, "Am 5f": 19, "the rest": 4}, "shares_of_the_lowest_empty_state_percent": {"Am 5f": 74, "O 2p": 22, "B 2p": 1, "the rest": 3}, "other_spins_edge_below_the_valence_band_top_eV": 0.27, "other_spins_edge_above_the_conduction_band_bottom_eV": 1.12, "top_and_bottom_have_opposite_spins": false}, "structure": {"cell": {"a": 13.357, "b": 5.37, "c": 13.513, "beta": 117.33}, "sites": [["Fr", "8f", 0.0995, 0.2188, 0.6504], ["Am", "4c", 0.25, 0.25, 0], ["B", "8f", 0.0889, 0.2619, 0.352], ["O", "4e", 0, 0.1814, 0.25], ["O", "8f", 0.1213, 0.5036, 0.3663], ["O", "8f", 0.1342, 0.0785, 0.4296], ["O", "8f", 0.1871, 0.3018, 0.09]], "relaxed_in": "r²SCAN", "starting_structure": "a guess, made by putting other elements into another crystal's structure, with its cell estimated from like compounds, by learned potentials and a fit to DFT's volumes"}, "ground_state": {"method": "r²SCAN", "program": "our DFT code", "energy_above_hull_meV_per_atom": 0, "magnetic_order": "ferromagnetic", "kind_of_order_is_decided_in_this_method": false}, "notes_on_the_results": {"notes": ["The remaining notes are on the crystal's structure and ground state.", "The magnetic order is undecided, since the lowest states are too close to rank with confidence."]}, "run_times": {"this_property": ["Our DFT code, r²SCAN single point with density of states (24 atoms, 6×6×6 k-mesh, 12×12×12 k-mesh for the density of states, spin-polarised): 12 min on 16 vCPUs (Intel Xeon)."]}}